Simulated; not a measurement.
{"formula": "NaClO2·3H2O", "space_group": "P-1", "property": "lattice thermal conductivity", "of": {"temperature_K": 300}, "method": {"name": "the phonons' Boltzmann equation with three-phonon, four-phonon and isotope scattering, and wave-like tunnelling between branches, on forces from r²SCAN+rVV10", "program": "The DFT code, phono3py 4.13 and FourPhonon 1.3, with our own scripts for the force constants", "known_error": "In our tests near 300 K, some in PBEsol, crystals that were too anharmonic for this method or had imaginary modes came out at 0.3 to 4 times the measured value."}, "notes": ["An element's sites are numbered in the order in which the structure lists them.", "Wavevectors q are in the reciprocal axes of the conventional cell.", "The remaining notes are on the crystal's structure and ground state.", "The gap in r²SCAN+rVV10 is typically 20 to 30% too narrow, by our tests."], "caution": "Some of these results are doubtful; see the notes after them.", "values": {"conductivity_W_per_m_K": null}, "structure": {"cell": {"a": 5.301, "b": 6.348, "c": 8.625, "alpha": 72.03, "beta": 86.16, "gamma": 69.78}, "sites": [["Na", "2i", 0.2326, 0.0459, 0.1014], ["H", "2i", 0.0968, 0.9391, 0.6461], ["H", "2i", 0.124, 0.8143, 0.4342], ["H", "2i", 0.2005, 0.1832, 0.7591], ["H", "2i", 0.2392, 0.5952, 0.0684], ["H", "2i", 0.3125, 0.3778, 0.7615], ["H", "2i", 0.3601, 0.7253, 0.9153], ["Cl", "2i", 0.3904, 0.3264, 0.3766], ["O", "2i", 0.0114, 0.9111, 0.3352], ["O", "2i", 0.2153, 0.7517, 0.99], ["O", "2i", 0.3153, 0.663, 0.6243], ["O", "2i", 0.3211, 0.2172, 0.8217], ["O", "2i", 0.3219, 0.3168, 0.2053]], "relaxed_in": "r²SCAN+rVV10", "starting_structure": "a measured one from the Crystallography Open Database"}, "ground_state": {"method": "r²SCAN+rVV10", "program": "dft", "energy_above_hull_meV_per_atom": 96, "magnetic_order": "none"}, "notes_on_the_results": {"notes": ["The conductivity isn't settled, since the calculation gives its phonons a mean width of 24.0% of their frequencies, counting none as over 100%, which is too wide for the method, whose limit is 8%. That width may be the method's error, since the crystal has stiff bonds, with phonons up to 3633 cm⁻¹, and where such bonds swing, as in a molecular ion, this method can overstate four-phonon scattering. Without four-phonon scattering, whose calculated rates are unsure once they are so high, the mean width would be 5.4%. The fitted force constants give no imaginary phonon.", "Much of the heat would pass by tunnelling between modes, which this method overestimates in a crystal of weakly bound layers, chains or molecules. The solution itself came to 1.65 W/(m K), as a mean over directions. That and the figures below may be far off, and count as no values. In our tests, crystals that were too anharmonic mostly came out at 0.4 to 0.9 times their measured conductivities, but CuI at 4 times. The force constants were fitted to the forces in 142 randomly displaced supercells, with Born charges found by perturbation theory with r²SCAN.", "By direction, the solution came to 1.55 W/(m K) along a, 1.74 along b and 1.57 along c, and its principal values are 1.50, 1.59 and 1.85. The lowest lies 42° from the normal to b and c. The lowest isn't settled, since much of it is tunnelling between modes, which this method overestimates across weakly bound layers or chains. The middle principal value, 1.59, may be too high, since 79% of it is tunnelling between modes, which this method overestimates across weakly bound chains or molecules.", "The heat capacity is 2.34 MJ/(m³ K). In displacements as large as classical thermal motion's, the cubic forces are 23% of the harmonic ones. The strongest bonds set that figure, which says little of a loosely held atom. Over all the modes, most of which carry little heat, the phonons' widths are on average 24.0% of their frequencies, and would be 5.4% without four-phonon scattering. Four-phonon collisions make 53% of the scattering of those that carry the heat.", "Half of the heat is carried by phonons below 38 cm⁻¹, and nine tenths below 192, in a spectrum that reaches 3633 and whose widest gap runs from 1710 to 3326. Half is carried by free paths of over 3.6 nm, in modes that hold 0.70% of the heat capacity. Half is carried by phonons that are faster than 1.9 km/s, and half by those that live longer than 1.4 ps. These medians follow whichever modes still carry the heat, so more scattering can raise them.", "By frequency, in steps of 25 cm⁻¹ from zero, the shares of the heat are 25, 40, 8, 5, 3, 5, 3, 3, 3 and 2%, with 5% above 250. By branch, counted from the lowest at each wavevector, the first 6 carry 22, 30, 18, 2, 2 and 1%, and the other 72 together 25%.", "These are the 8 modes with the largest shares of the heat on this mesh of 245 wavevectors, each with its number of equivalent wavevectors, its frequency, speed and lifetime, and their joint share: branch 2 at q = (0, 1/7, 0), ×2, 19 cm⁻¹, 2.2 km/s, 9.1 ps, 3.5%; branch 3 at q = (0, 1/7, 0), ×2, 38 cm⁻¹, 4.0 km/s, 2.8 ps, 3.4%; branch 3 at q = (1/7, 1/7, 0), ×2, 41 cm⁻¹, 3.5 km/s, 2.9 ps, 3.1%; branch 3 at q = (0, 1/7, 1/5), ×2, 37 cm⁻¹, 3.9 km/s, 2.6 ps, 3.1%; branch 1 at q = (1/7, 0, 0), ×2, 20 cm⁻¹, 2.1 km/s, 7.1 ps, 2.9%; branch 2 at q = (0, 1/7, 1/5), ×2, 24 cm⁻¹, 2.6 km/s, 5.2 ps, 2.8%; branch 2 at q = (1/7, 1/7, 0), ×2, 22 cm⁻¹, 2.2 km/s, 5.0 ps, 2.1%; branch 3 at q = (1/7, 0, 0), ×2, 37 cm⁻¹, 3.5 km/s, 1.9 ps, 2.1%. The modes nearest Γ also stand for the longer waves that the mesh misses, so their shares, and those of the lowest frequencies, depend on the mesh. The four-phonon rates are sampled at random, so the lifetime and share of a mode that is scattered mostly that way can be far off.", "It would be 28% higher without four-phonon scattering, the same with one isotope of each element, and the same by relaxation times, which treat every collision as resisting the flow. Tunnelling between modes gives 83% of it, or 1.4 W/(m K), which is left out of the shares of the heat above. Our own correction for the longest sound waves, which phono3py's mesh samples poorly, gives 3% of the conductivity. In grains of 100 nm, whose walls scatter every phonon, it is 1.63 W/(m K), or 99% as much. That includes 1.4 W/(m K) of tunnelling, which was calculated again with the walls' scattering added to the modes' widths. Of the heat in those grains, tunnelling aside, half is carried below 40 cm⁻¹ and nine tenths below 197, and the lowest three branches carry 68%. Tunnelling isn't calculated again for the mean values without four-phonon scattering and with one isotope of each element, but is held at 1.4 W/(m K).", "By the fitted force constants, the lowest optical mode at Γ is 66 cm⁻¹, with 59% of its kinetic energy on Cl, 23% on O and 16% on Na; and the lowest mode of the waves that double the cell, at q = (1/2, 1/2, 0), is 32 cm⁻¹, with 49% of its kinetic energy on Cl and 44% on O (18% on O3 and 15% on O5). Under 40 cm⁻¹ the fit can be off by tens of cm⁻¹, and can hide a weak instability. A mode can be low because its atoms are heavy, so these shares needn't show which atom is held most loosely.", "At 300 K its phonons are strongly damped. Heat then also shifts their frequencies, which is left out, and can change the value by a third or more. The widths and the four-phonon share may be too high, and the conductivity too low, since the crystal has stiff bonds, with phonons up to 3633 cm⁻¹, and where such bonds swing, as in a molecular ion, this method can overstate four-phonon scattering. Hydrogen's zero-point motion is large, and its effect on the force constants is left out. In our test, r²SCAN gave LiH 1.5 times its measured conductivity, and NaH 3 times a pressed pellet's.", "In its harmonic spectrum, by frozen waves, a mode at Γ or on the zone's boundary is too soft, beside the calculation's noise, to be sure of its frequency or that it's real.", "The remaining notes are on the crystal's structure and ground state.", "Its volume ends 8% smaller than in the measured structure from which it began. The calculation leaves out thermal and zero-point expansion."]}, "run_times": {"this_property": ["Drawing of randomly displaced supercells: 6 s on 4 vCPUs (Intel Xeon).", "r²SCAN+rVV10 single point, 146 runs: from 4 s (78 atoms, 4 k-points) to 19 s (130 atoms, 6 k-points) on 16 vCPUs, summing to 22 min.", "r²SCAN DFPT permittivity and Born charges with their ground state (26 atoms, 48 k-points, further k-points of its own for the field's response): 13 s on 16 vCPUs (AMD EPYC).", "phono3py and FourPhonon, phonon Boltzmann transport with three-phonon scattering and randomly sampled four-phonon processes, after a fit of force constants to given forces (26 atoms, 245 three-phonon q-points): 18 min on 16 vCPUs (AMD EPYC).", "Together these used 11 vCPU-hours."]}}